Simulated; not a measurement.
{"reaction": "GaMe3(C2H4) → GaMe3 + C2H4", "what": "Loss of C2H4 from (ethylene)trimethylgallium as a neutral molecule, in the gas", "ligands": {"Me": "methyl", "C2H4": "ethylene"}, "about": "Each species is calculated as one uncharged molecule in vacuum, in its lowest form found, whatever its form in a real solid, liquid or vapour. Molecules are chosen to fill series, and some have never been made.", "series": ["Loss of C2H4 from MMe3(C2H4) as a neutral molecule, in the gas", "Loss of L from GaMe3L as a neutral molecule, in the gas", "Loss of C2H4 from Ga(C2H4)Z3 as a neutral molecule, in the gas"], "method": {"program": "The DFT code, in Gaussian basis sets, with all electrons and scalar relativity (X2C).", "structures": "Shapes, conformers and spins were searched with the learned potential OrbMol-v2. The lowest few of each spin were then relaxed in PBE0-D3(BJ), which also gave the harmonic vibrations. That used x2c-TZVPPall on C and H, and the energies' basis on other atoms.", "energies": "Single points on those structures, each with a search for lower electronic states, in x2c-TZVPPall (quadruple zeta from K on) with added diffuse functions, and with no counterpoise correction. Open shells are unrestricted, and so is a singlet where that lowers it. Each species has the spin that is lowest in ωB97M-V, which is the main method. ωB97M(2) is a double hybrid.", "CCSD(T)": "On restricted Hartree–Fock orbitals, in x2c-TZVPPall, plus MP2's change on going to x2c-QZVPPall with added diffuse functions. Hf to Hg instead have cc-pwCVTZ-PP and cc-pwCVQZ-PP, with core potentials. The valence is correlated, with any shells just under it, and the rest is frozen. It isn't extrapolated to a complete basis.", "thermal_terms": "An ideal gas at 1 bar, of rigid rotors with PBE0-D3(BJ)'s unscaled harmonic vibrations. The entropy of modes under about 100 cm⁻¹ is damped by Grimme's formula. Only one conformer counts, so entropies and free energies of floppy molecules are rough. All the methods share these terms, and the spin–orbit shift.", "charges_and_bond_orders": "Intrinsic charges and spin populations come from the DFT code's own form of intrinsic atomic orbitals, and bond orders are Wiberg–Mayer indices in similar orbitals.", "spin_orbit_coupling": "Only degenerate radicals' first-order lowering is counted, from their PBE0 orbitals, or for a free atom from the DFT code's built-in PBE atom."}, "check_against_measurements": "On 25 measured binding enthalpies of neutral ligands (mostly CO on transition metals, and amines and ethers on group 13), ωB97M-V is off by a mean of 13 kJ/mol (12%), and misses the marks that were set beforehand. Its changes between like molecules are 52% off, and 23 of the 27 clear ones have the right sign. The other methods' mean errors are PBE0-D3(BJ) 14% (a miss), r²SCAN-D4 17% (a miss), ωB97M(2) 27% (a miss), CCSD(T) 9.9% on 18. CCSD(T)'s leaves out 2 cases with a free Cu atom or opposed spins, withheld by a rule made after this check showed that such values can be far off.", "check_of_the_search": "Of 139 random reactions that were searched again, with 2.5 times the effort and other random starts, 0 of 263 species and 2 of 32 saddles came out over 4 kJ/mol lower. The largest fall in a barrier was 41 kJ/mol (13%). The reaction enthalpies moved by a mean of 0.1 kJ/mol (0.04%). That leaves out 1 whose repeat hadn't ended.", "products_less_reactants": {"enthalpy_at_298_K_kJ_per_mol": {"ωB97M-V": 23.2, "PBE0-D3(BJ)": 23.5, "r²SCAN-D4": 25.2, "ωB97M(2)": 22.5, "CCSD(T)": 22.5}, "agreement": "The 5 values agree on its sign. They span 3 kJ/mol, or 11% of ωB97M-V's.", "its_parts_kJ_per_mol": {"ωB97M-V electronic energy": 29.6, "spin–orbit shift": 0.0, "PBE0-D3(BJ) zero-point energy": -7.0, "heating to 298 K": 0.6}, "PBE0-D3(BJ)_entropy_at_298_K_J_per_mol_K": 132, "ωB97M-V_Gibbs_energy_at_1_bar_kJ_per_mol": {"298 K": -16, "500 K": -42, "700 K": -67}, "D3(BJ)_dispersion's_part_of_PBE0's_value_kJ_per_mol": 13.7}, "the_broken_bond_in_PBE0-D3(BJ)": {"ligand": "C2H4", "binds": "not bonded to the centre", "distances_Å": {"Ga–C": [2.772, 2.772]}, "sum_of_those_bonds'_orders": 0.2, "ligand's_intrinsic_charge_e": 0.1, "ligand's_Bader_charge_e": 0.05, "electronic_energy_to_part_the_unrelaxed_fragments_kJ_per_mol": 35, "their_relaxation_afterwards_kJ_per_mol": {"the rest": -5, "the ligand": 0}}, "ceilings_on_the_rate": {"method": "A rough ceiling, as no path was searched: the equilibrium constant, times the rate at which the two products would rejoin if every collision of hard spheres 5 Å across did so, and at most kT/h. A barrier to rejoining, a change of spin or the need to line up makes the real rate lower, perhaps by powers of ten. It's the forward rate alone, in the high-pressure limit, so a small molecule at a reactor's pressure can be far slower, and a surface far faster. The rates aren't checked against measurements, and an error of 10 kJ/mol changes one 8-fold at 300 °C. The methods share their entropies, whose error can be tenfold too, and isn't in the spread.", "200 °C": "In every method it's at the cap that kT/h sets, 10^13.0 per s, so the energies don't limit it.", "300 °C": "In every method it's at the cap that kT/h sets, 10^13.1 per s, so the energies don't limit it.", "400 °C": "In every method it's at the cap that kT/h sets, 10^13.1 per s, so the energies don't limit it."}, "species": [{"species": "GaMe3(C2H4)", "name": "(ethylene)trimethylgallium", "formula": "C5H13Ga", "spin": "singlet", "starts_relaxed": {"by the learned potential": 48, "by DFT, until clearly higher": 3}, "in_PBE0-D3(BJ)": {"bonds_to_the_centre": [{"ligand": "Me", "count": 3, "distances_Å": {"Ga–C": 1.974}, "bond_order": 0.86, "relaxed_force_constant_N_per_m": 217, "ligand's_intrinsic_charge_e": -0.33}, {"ligand": "C2H4", "count": 1, "binds": "not bonded to the centre", "distances_Å": {"Ga–C": [2.772, 2.772]}, "sum_of_those_bonds'_orders": 0.2, "ligand's_intrinsic_charge_e": 0.1}], "angles_degrees": {"C–Ga–C": [118, 119, 120]}, "centre's_charge_e": {"intrinsic": 0.88, "Bader": 1.32}, "dipole_moment_D": 1.54, "highest_filled_level_eV": -7.15, "orbital_gap_eV": 6.46, "zero_point_energy_kJ_per_mol": 420.2, "entropy_at_298_K_J_per_mol_K": 450, "strongest_harmonic_infrared_bands_[cm⁻¹,km/mol]": [[568, 75], [744, 99], [769, 91], [1007, 122], [3135, 48]], "atoms_Å": "Ga 0.000 0.000 0.000; C -1.320 -0.028 -1.468; H -2.238 -0.545 -1.183; H -0.890 -0.573 -2.313; H -1.577 0.972 -1.821; C 1.426 1.362 0.001; H 2.234 1.036 -0.661; H 1.860 1.505 0.992; H 1.077 2.328 -0.369; C 0.223 -1.637 1.081; H 0.741 -1.453 2.024; H -0.732 -2.121 1.294; H 0.827 -2.349 0.510; C -1.242 1.001 2.267; C -1.830 1.652 1.267; H -1.679 0.110 2.700; H -0.310 1.348 2.697; H -2.770 1.317 0.846; H -1.399 2.553 0.846"}}, {"species": "GaMe3", "name": "trimethylgallium (TMGa)", "formula": "C3H9Ga", "spin": "singlet", "starts_relaxed": {"by the learned potential": 16, "by DFT, until clearly higher": 1}, "in_PBE0-D3(BJ)": {"bonds_to_the_centre": [{"ligand": "Me", "count": 3, "distances_Å": {"Ga–C": 1.963}, "bond_order": 0.87, "relaxed_force_constant_N_per_m": 228, "ligand's_intrinsic_charge_e": -0.32}], "angles_degrees": {"C–Ga–C": [119, 120, 121]}, "centre's_charge_e": {"intrinsic": 0.96, "Bader": 1.32}, "dipole_moment_D": 0.02, "highest_filled_level_eV": -7.41, "orbital_gap_eV": 6.9, "zero_point_energy_kJ_per_mol": 279.1, "entropy_at_298_K_J_per_mol_K": 363, "strongest_harmonic_infrared_bands_[cm⁻¹,km/mol]": [[578, 88], [742, 48], [769, 67], [778, 57], [1222, 43]], "atoms_Å": "Ga 0.000 0.000 0.000; C -1.648 0.258 -1.034; H -2.503 -0.160 -0.495; H -1.580 -0.283 -1.982; H -1.853 1.307 -1.251; C 1.175 1.512 0.440; H 2.030 1.514 -0.244; H 1.577 1.424 1.451; H 0.670 2.474 0.342; C 0.517 -1.806 0.576; H 0.737 -1.819 1.646; H -0.250 -2.553 0.368; H 1.435 -2.108 0.063"}}, {"species": "C2H4", "name": "ethylene", "formula": "C2H4", "smiles": "C=C", "spin": "singlet"}], "notes_on_the_results": {"remarks": ["In the lowest form found, C2H4 is only loosely held, over 1.3 times the sum of the covalent radii from the centre."]}, "run_times": ["search over shapes, conformers and spins, with the learned potential OrbMol-v2, 3 runs (6 to 19 atoms): 14 to 83 s each on 4 vCPUs (AMD EPYC, Intel Xeon).", "PBE0-D3(BJ) relaxations and vibrations, in the DFT code (19 atoms): 144 s on 8 vCPUs (AMD EPYC).", "single points in four functionals, with PBE0's charges and bond orders, in the DFT code (19 atoms): 80 s on 8 vCPUs (AMD EPYC).", "PBE0-D3(BJ) relaxations and vibrations, in the DFT code, 2 runs (6 to 13 atoms): 10 to 44 s each on 4 vCPUs (AMD EPYC).", "single points in four functionals, with PBE0's charges and bond orders, in the DFT code, 2 runs (6 to 13 atoms): 17 to 55 s each on 4 vCPUs (AMD EPYC).", "CCSD(T) in a triple-zeta basis, and MP2 in a quadruple-zeta one, in the DFT code, 2 runs (13 to 19 atoms): 19 to 201 s each on 16 vCPUs (AMD EPYC).", "CCSD(T) in a triple-zeta basis, and MP2 in a quadruple-zeta one, in the DFT code (6 atoms): 5 s on 4 vCPUs (AMD EPYC).", "PBE0-D3(BJ) single points of the two unrelaxed fragments, in the DFT code (13 atoms): 8 s on 4 vCPUs (AMD EPYC)."]}